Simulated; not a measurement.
{"formula": "SrSnP", "space_group": "P4/nmm", "property": "phonon-limited electrical resistivity", "method": {"name": "Harmonic phonons and their coupling to the electrons by linear response in r²SCAN, without spin–orbit coupling, and then the Boltzmann equation, whose result our own script scales to the converged plasma energy", "program": "dft", "known_error": "In our tests it gave 0.35 to 1.6 times the measured resistivities of 37 compounds, and typically 0.85 times."}, "notes": ["The mesh of phonons stands for a supercell 12 Å wide. The electrons' smearing of 0.4 eV, with which the phonons were calculated, can hide a weak charge-density wave. For the sums over the Fermi surface, the phonons and their coupling were interpolated onto a much denser mesh.", "The resistivity that is given without an axis is the inverse of the conductivity's mean over directions, the mean free path is a mean too, and the plasma energy a root mean square.", "In our tests on 20 superconductors, λ in r²SCAN was typically 1.5 times the value inferred from experiment."], "caution": "Some of these results are doubtful; see the notes after them.", "structure": {"origin_choice": 2, "cell": {"a": 4.356, "c": 8.938}, "sites": [["Sr", "2c", 0.25, 0.25, 0.1675], ["Sn", "2c", 0.25, 0.25, 0.5517], ["P", "2c", 0.25, 0.25, 0.8264]], "relaxed_in": "r²SCAN+rVV10", "starting_structure": "a calculated one from the Materials Project"}, "values": {"resistivity_300K_microohm_cm": 47, "resistivity_by_axis_300K_microohm_cm": {"a": 34, "c": 190}, "resistivity_rise_300K_percent_per_K": 0.34, "resistivity_77K_microohm_cm": 10, "resistivity_of_8nm_wire_along_best_of_three_axes_300K_microohm_cm": 59, "current_weighted_mean_free_path_300K_nm": 5.8, "drude_lifetime_300K_fs": 6.2, "electronic_thermal_conductivity_by_wiedemann_franz_300K_W_per_m_K": 16, "plasma_energy_eV": 4.1, "plasma_energy_by_axis_eV": {"a": 4.9, "c": 1.8}, "root_mean_square_fermi_speed_1e6_m_per_s": 0.8, "states_of_both_spins_at_fermi_level_per_eV_per_atom": 0.29, "electron_phonon_coupling_lambda": 0.59, "transport_electron_phonon_coupling": 0.69, "phonon_energy_below_which_half_of_the_transport_coupling_lies_meV": 8.3, "phonon_energy_below_which_half_of_the_resistivity_at_77K_lies_meV": 7.8}, "measured": ["Measured: electron–phonon coupling constant 0.55 (tetragonal CaGaN type, single crystal, by McMillan's formula, heat capacity with inverted McMillan formula)."], "ground_state": {"method": "r²SCAN+rVV10", "program": "dft", "energy_above_hull_meV_per_atom": 0, "magnetic_order": "none"}, "notes_on_the_results": {"notes": ["The values aren't for the structure given, but for the one to which it relaxes again in r²SCAN without dispersion forces, where its volume is 1.5% larger.", "The density of states is averaged over much less than 0.1 eV, and a mean over that range differs from it.", "In μΩ cm, the resistivity is 1207 times the transport coupling, λ_tr, over the square of the plasma energy in eV, times 0.98 for how fully 300 K excites the phonons, and times 0.97 for the rest: the current favours the states that scatter least, and the bands change within kT of the Fermi level. The rise with temperature and the value at 77 K are by Ziman's formula, which at 77 K lay 10 to 80% above the full Boltzmann equation in our tests.", "The wire is a square one along a, the best of three directions at right angles, whose walls scatter every electron diffusely. Wires in other directions may differ: in our two tests on cubic metals, they gave up to 7% more in NiAl, and about twice as much in ReO₃.", "The mean free path isn't scaled to the converged plasma energy, and its convergence with the mesh for the Fermi surface wasn't checked. With an eighth of the points on the mesh for the Fermi surface, the resistivity comes out within 1%, and the wire's differs by 4%. The density of states on the mesh for the Fermi surface is 4% below the converged one, so λ is probably about as much too low. The figure that is given for the states at the Fermi level is the converged one, and not the mesh's. The phonons' own mesh wasn't refined. At q = (0, 0, 0.5), q = (0.5, 0, 0.5) and q = (0.5, 0.5, 0.5) in the reciprocal axes of the cell that is given, where a distortion would double the primitive cell, the phonons are merely interpolated, so an instability there could be missed."]}, "run_times": {"this_property": ["r²SCAN single point, 2 runs (6 atoms): 6 s (64 k-points) and 14 s (512 k-points) on 4 vCPUs (AMD EPYC).", "r²SCAN relaxation (6 atoms, 216 k-points, 6 steps): 13 s on 4 vCPUs (AMD EPYC).", "r²SCAN DFPT electron–phonon coupling with its ground state, Boltzmann resistivity and Eliashberg equations (6 atoms, 216 k-points, 8-point q-mesh, 4,096-point fine k- and q-mesh): 13 min on 16 vCPUs (AMD EPYC).", "Together these used 3.4 vCPU-hours."]}}